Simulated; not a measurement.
{"formula": "Sr2ZrO4", "space_group": "Pbam", "property": "point defect", "of": {"defect": "F on O's site", "site": ["O", "4g", 0.2146, 0.0458, 0]}, "method": {"name": "HSE06 supercell at one k-point, with the atoms held where r²SCAN left them after a search in PBEsol, and corrected for its size", "program": "VASP 6.6.1, with our DFT code for the band gap and the permittivities, and pydefect 0.10.1 for the correction"}, "notes": ["Charges from +1 to −1 were calculated, in a supercell of 84 atoms whose images lie 11.8 Å apart. There, at one mean-value k-point, away from Γ, VASP relaxed twelve defect structures with PBEsol, and then, with r²SCAN, the best at each charge that the defect held. A relaxation stops, often at its first step in the second functional, once it is predicted to gain under 4 meV more in the first or 8 meV in the second, and that gain is counted. One that runs out of steps may have up to 50 meV left. The size correction (after Kumagai and Oba) uses a static permittivity of 12 to 50 by axis. Of two sites it is on the one that is lowest at a charge of +1, by 0.02 eV in PBEsol. Its other charges were started only there, and on another site its levels may differ.", "The remaining notes are on the crystal's structure and ground state.", "The gap in r²SCAN is typically 20 to 30% too narrow, by our tests."], "caution": "Some of these results are doubtful; see the notes after them.", "structure": {"cell": {"a": 6.052, "b": 10.252, "c": 3.381}, "sites": [["Sr", "4g", 0.0669, 0.3204, 0], ["Zr", "2b", 0, 0, 0.5], ["O", "4g", 0.2146, 0.0458, 0], ["O", "4h", 0.1322, 0.8139, 0.5]], "relaxed_in": "r²SCAN", "starting_structure": "a calculated one from the Open Quantum Materials Database"}, "values": {"host_band_gap_eV": 5.11, "stable_charges": null, "transition_levels": [{"charges": "+1/-1", "above_valence_band_eV": null, "below_conduction_band_eV": null}]}, "ground_state": {"method": "r²SCAN", "program": "our DFT code", "energy_above_hull_meV_per_atom": 30, "magnetic_order": "none"}, "notes_on_the_results": {"notes": ["VASP then ran HSE06 on four of the defect's structures and on the perfect cell, with the atoms held. Those are the states that were stable in r²SCAN or might become so, and the hybrid hasn't tested any other charge. The valence-band top is the perfect cell's highest level, moved by r²SCAN's step from its k-point to the true top, and the gap of 5.1 eV is HSE06's by our DFT code.", "As the Fermi level rises through the gap, the defect's charge seems to go from +1 to −1. (+1/−1) isn't settled: at a charge of 0, the study in r²SCAN, with self-interaction taken out, traps its electron, and the hybrid binds it less than that study does, and by under 0.6 eV if at all, on a structure from that study. Whatever that state's energy, the charges +1 and −1 cross 4.89 eV above the valence-band top and 0.22 eV below the conduction-band bottom, so the donor level is at least that deep. The charge of −1 may not be stable at all, since the state at a charge of 0 may lie lower.", "Counting from the valence-band top, the study from r²SCAN's energies, in the same gap, has (+1/0) at 4.53 eV. That study's energy at a charge of 0 isn't plain r²SCAN's, whose self-interaction tends to spread a carrier. The trapped electron's energy is taken from its orbital, as calculated in the same structure without that carrier.", "At a charge of +1, it has 2 Zr at 2.46 Å, 3 Sr at 2.52 to 3.02 Å and 3 O at 2.83 to 2.97 Å, where O had 2 Zr at 2.18 Å, 3 Sr at 2.54 to 2.95 Å and 3 O at 2.76 to 2.96 Å. At a charge of −1, it has 1 Zr at 2.43 Å, 4 Sr at 2.45 to 2.62 Å and 4 O at 2.48 to 2.96 Å, where O had 2 Zr at 2.18 Å and 2 Sr at 2.54 to 2.66 Å (of which 1 Zr is now 4.22 Å away), and lies 2.0 Å off the site.", "With self-interaction taken out, the study in r²SCAN traps an electron 0.58 eV from the conduction-band bottom, at a charge of 0. Methods can differ by half an eV or more on such a carrier, even on one structure.", "At a charge of −1 the extra electrons spread widely from each of the search's usual starting structures that settled in PBEsol, whose conduction band lies too low. So four distorted starting structures were relaxed again at a k-point where that band lies 0.50 eV higher. The lowest structure that kept those electrons localised was relaxed in r²SCAN at the usual k-point, and kept them there too.", "These further numbers aren't settled. A state at a charge of 0 isn't counted, since a carrier is bound less than in r²SCAN with its self-interaction taken out. If it is counted, then by HSE06's own states, at +1, 0 and −1, the metastable (+1/0) lies 0.14 eV below the conduction-band bottom.", "At a charge of −1 it has moved so far that it is really an interstitial beside a vacancy. Only the nearest neighbours are listed, so longer bonds may be left out.", "No starting structure put a second electron into the first one's distortion, so a state with two may lie lower than any here, which would deepen its level or add one.", "HSE06 often makes so wide a gap too narrow, by a few tenths of an eV or, in the widest, by over 2 eV, so levels may lie further from one edge or both than is given, and one just inside the true gap may be missed.", "The remaining notes are on the crystal's structure and ground state.", "Another structure of this formula, one built by analogy in space group P4_2/ncm, lies 15 meV per atom below the crystal."], "on_the_method": {"known_error": "Twenty donors' levels were 0.13 eV from measured ones on average, but the eight deeper than 0.1 eV were 0.3 off and the worst 1.2."}}, "run_times": {"this_property": ["Our DFT code, r²SCAN single point (14 atoms, 48 k-points): 11 s on 4 vCPUs (AMD EPYC).", "Our DFT code, HSE06 single point with band energies (14 atoms, 30 k-points, bands at 3 k-points): 43 s on 16 vCPUs (AMD EPYC).", "Our DFT code, r²SCAN single point with band energies (14 atoms, 135 k-points, bands at 4 k-points): 17 s on 4 vCPUs (AMD EPYC).", "Our DFT code, r²SCAN DFPT Γ-point phonons, permittivity and Born charges with their ground state (14 atoms, 48 k-points, further k-points of its own for the field's response): 21 s on 16 vCPUs (AMD EPYC).", "pydefect, finite-size charge corrections, 17 runs: 2 to 4 s each on 4 vCPUs, summing to 54 s.", "Its runs, timed or not, include those on the perfect crystal, and the semilocal search for the defect's structures."]}}